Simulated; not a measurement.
{"formula": "C18H18O6Zn", "space_group": "C2", "property": "relaxed structure and formation energy", "method": {"name": "r²SCAN+rVV10", "program": "dft", "known_error": "On molecular and organic crystals with hydrogen in our tests, none with a Hubbard U, it put 14 formation energies 0.1 eV per atom below their measured enthalpies, and made volumes 5% too small, on average. Its competing phases and elements may have used any of our builds. Put on one zero, their energies agreed within 0.13 meV per atom in nine of ten, but about one magnetic run in fifty ended in another state."}, "notes": ["The hull is built from a list of measured and predicted phases of these elements, in the same method. Most of those were relaxed by a learned potential and then loosely by DFT, which in a few left the potential's cell as it was.", "The formation energy leaves out zero-point energy, which matters with so much hydrogen.", "The cohesive energy is relative to free atoms, and not to free molecules.", "An organic compound can lie far above the hull and still keep, since its bonds change only over high barriers.", "The groups are judged by their atoms' distances, and leave out bonds to metals.", "A label such as H1 counts that element's sites, in the structure's order.", "The formation energy is relative to hcp Zn, H₂ molecules, graphite and O₂ molecules.", "Our list of phases has no other structure of this formula, so none was compared.", "In a crystal of molecules, the gap in r²SCAN+rVV10 was typically 35 to 45% narrower than by G₀W₀ in our tests."], "values": {"formation_energy_eV_per_atom": -0.357, "energy_above_hull_meV_per_atom": 153, "cohesive_energy_eV_per_atom": 5.0, "band_gap_eV": 2.93, "gap_is_direct": false, "least_direct_gap_eV": 3.15, "density_g_per_cm3": 1.67, "volume_Å3_per_atom": 9.14, "magnetic_order": "none", "covalent_groups_of_non_metals_per_formula_unit": {"C9H7O2": 2, "H2O": 2}, "dimensions_of_bonding": 0, "is_polar": true, "nearest_neighbours_Å": {"H–O": 0.98, "H–C": 1.08, "C–O": 1.26, "C–C": 1.34, "Zn–O": 1.99}, "neighbours": {"Zn": "6 O (2 at 1.99, 2 at 2.06 and 2 at 2.37 Å)", "H1, H3, H4, H5, H6, H8 and H9": "1 C at 1.08 to 1.09 Å", "H2 and H7": "1 O at 0.98 to 1.00 Å, facing 1 O at 1.61 to 1.69 Å (O–H···O 171 to 172°)", "C1, C3, C4, C5, C6, C7 and C8": "1 H at 1.08 to 1.09 Å and 2 C at 1.34 to 1.47 Å (C–C–C 120 to 126°)", "C2": "2 O at 1.26 and 1.29 Å (119° apart) and 1 C at 1.47 Å", "C9": "3 C (2 at 1.40 and 1 at 1.45 Å)", "O1": "1 C at 1.29 Å and 1 Zn at 2.06 Å (C–O–Zn 98°)", "O2": "2 H at 0.98 and 1.00 Å (109° apart) and 1 Zn at 1.99 Å", "O3": "1 C at 1.26 Å and 1 Zn at 2.37 Å (C–O–Zn 84°)"}, "shortest_distances_of_other_pairs_Å": {"Zn–C": 2.57}, "lowest_mixture_of_other_formulas": [{"formula": "C", "share_of_atoms": 0.372}, {"formula": "H2O", "space_group": "R-3", "share_of_atoms": 0.349, "formation_energy_eV_per_atom": -1.067, "structure_is_from": "the Materials Project"}, {"formula": "CH4", "space_group": "I-43m", "share_of_atoms": 0.233, "formation_energy_eV_per_atom": -0.258, "structure_is_from": "the Materials Project"}, {"formula": "ZnO", "space_group": "P6_3mc", "share_of_atoms": 0.046, "formation_energy_eV_per_atom": -1.665, "structure_is_from": "the Materials Project"}], "energy_above_that_mixture_meV_per_atom": 153}, "measured": ["The calculation began from the structure of COD 2010855 (Hosomi et al., Acta Crystallographica C, 2000, doi:10.1107/S0108270100003358).", "Measured: volume 9.98 Å³/atom (299 K, diffraction)."], "structure": {"cell": {"a": 11.588, "b": 5.022, "c": 13.763, "beta": 101.04}, "sites": [["Zn", "2a", 0, 0.0258, 0], ["H", "4c", -0.0088, 0.3885, 0.6243], ["H", "4c", 0.0437, 0.4681, 0.913], ["H", "4c", 0.0779, 0.9905, 0.3324], ["H", "4c", 0.0792, 0.3597, 0.2287], ["H", "4c", 0.0925, 0.7213, 0.7411], ["H", "4c", 0.1046, 0.0969, 0.5309], ["H", "4c", 0.1677, 0.3149, 0.9442], ["H", "4c", 0.1806, 0.6508, 0.4486], ["H", "4c", 0.1935, -0.019, 0.8464], ["C", "4c", 0.0859, 0.4089, 0.6344], ["C", "4c", 0.1467, 0.7062, 0.105], ["C", "4c", 0.143, 0.5985, 0.6996], ["C", "4c", 0.1492, 0.2468, 0.5812], ["C", "4c", 0.1714, 0.3365, 0.2246], ["C", "4c", 0.1726, 0.9684, 0.3426], ["C", "4c", 0.2162, 0.4971, 0.1632], ["C", "4c", 0.2297, 0.7766, 0.407], ["C", "4c", 0.2349, 0.1329, 0.2885], ["O", "4c", 0.0387, 0.7463, 0.1112], ["O", "4c", 0.0803, 0.2927, 0.929], ["O", "4c", 0.1923, 0.8494, 0.0472]], "relaxed_in": "r²SCAN+rVV10", "before_relaxation": {"source": "a measured one from the Crystallography Open Database", "space_group": "C2", "cell": {"a": 11.728, "b": 5.105, "c": 14.547, "beta": 99.83}, "sites": [["Zn", "2a", 0, 0, 0], ["H", "4c", 0.013, 0.448, 0.623], ["H", "4c", 0.041, 0.3879, 0.914], ["H", "4c", 0.092, 0.98, 0.332], ["H", "4c", 0.094, 0.336, 0.225], ["H", "4c", 0.098, 0.705, 0.732], ["H", "4c", 0.12, 0.152, 0.54], ["H", "4c", 0.147, 0.279, 0.943], ["H", "4c", 0.187, 0.711, 0.438], ["H", "4c", 0.209, 0.0099, 0.83], ["C", "4c", 0.0923, 0.4409, 0.6359], ["C", "4c", 0.1409, 0.6911, 0.1074], ["C", "4c", 0.1496, 0.6195, 0.6995], ["C", "4c", 0.1534, 0.2875, 0.584], ["C", "4c", 0.1669, 0.3365, 0.2246], ["C", "4c", 0.1719, 0.9859, 0.3417], ["C", "4c", 0.2097, 0.4945, 0.1687], ["C", "4c", 0.2292, 0.8086, 0.4047], ["C", "4c", 0.2305, 0.1457, 0.2888], ["O", "4c", 0.0329, 0.7176, 0.1079], ["O", "4c", 0.0827, 0.2631, 0.9379], ["O", "4c", 0.189, 0.8279, 0.0543]]}}, "notes_on_the_results": {"notes": ["DFT reaches this structure both by itself and after a learned potential has taken the relaxation's first steps. No distortion of lower symmetry was looked for, except any that an order of spins or orbitals brings, so the crystal may be unstable against one.", "Its volume ends 8% smaller than in the measured structure from which it began. The calculation leaves out thermal and zero-point expansion.", "The strongest bonds, judged by their lengths, form separate ZnH₁₈C₁₈O₆ groups, and the shortest contact between those is H–O at 1.61 Å. Between atoms other than H it is O–O at 2.61 Å.", "No moments survive from a start with parallel spins.", "The band gap is indirect, from a point near k = (0, 0.56, 0) to a point near k = (0.56, 0, 0.29). The least direct gap lies at a point near k = (1, 0.4, 0). Here k is in the reciprocal axes of the conventional cell."]}, "run_times": {"relaxation_and_ground_state": ["The learned potential PET-MAD, first guess at the structure, which DFT may not use (43 atoms): 29 s on 4 vCPUs (AMD EPYC).", "r²SCAN+rVV10 single point, 2 runs (43 atoms, 24 k-points, spin-polarised): 16 to 18 s each on 16 vCPUs (AMD EPYC).", "r²SCAN+rVV10 relaxation, 5 runs (43 atoms): from 8 s (24 k-points, 2 steps) to 19 s (120 k-points, 2 steps) on 16 vCPUs (AMD EPYC), summing to 69 s.", "r²SCAN+rVV10 single point with band energies, 2 runs (43 atoms, 24 k-points): 17 s (bands at 64 k-points) and 22 s (bands at 54 k-points) on 16 vCPUs (AMD EPYC).", "Together these used 40 vCPU-minutes."]}}